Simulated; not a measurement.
{"formula": "Ba2VN3", "space_group": "Cmce", "property": "orbital make-up of the electronic states", "method": {"name": "r²SCAN, with Löwdin's projections of the states", "program": "our DFT code", "known_error": "In our tests on 61 crystals, our DFT code and VASP agreed within 0.05 eV on a centre and 1 point on a share nine times in ten, but another choice of orbitals often changes a share by 10 to 60% of itself, and typically moves a centre by 0.1 eV, or by 0.3 for an early metal's d and 0.7 for a metal's p."}, "notes": ["Our DFT code projects the states on free atoms' orbitals, made orthogonal by Löwdin's method, and our own script averages over energy, so counts and shares are approximate.", "A shell's centre is the mean energy of the middle 80% of its filled states, over all its element's atoms, and its marks are the means around their 10% and 90% points. Its count includes its share of the bonds, so a formally empty shell has one too.", "What a shell has below the lowest energy that is counted, as in the 2s bands of N, O and F, is left out, so its count can be short.", "Energies are from the valence-band top, and states are counted down to −12 eV, or −17 for Ba 5p. A shell may have gaps between its marks, so its centre is a mean and needn't be a level. Weight in a distant band can pull a mark far out, and the centre too.", "The shares of the highest filled and the lowest empty state are means over any states that are degenerate with them. Those within 0.3 eV can differ, since a flatter band nearby can outweigh that state.", "The rest of the states lies in shells that aren't named, such as most elements' outer s, or in no orbital, as between the atoms. Most metals' empty p shells aren't projected on, so their neighbours' counts and shares take in part of that weight.", "The empty d shell of Ba is projected on for the shares, and not for the counts.", "The d shell of Ba is wide enough to take in part of the neighbours' states, so its weight in the filled states can be too high.", "These states are calculated without spin–orbit coupling, which would split Ba 5p.", "The remaining notes are on the crystal's structure and ground state.", "The gap in r²SCAN is typically 20 to 30% too narrow, by our tests."], "values": {"filled_shells": {"Ba 5p": {"electrons_per_atom": 5.9, "centre_eV": -12.09, "lower_mark_eV": -13.6, "upper_mark_eV": -11.0}, "V 3d": {"electrons_per_atom": 3.3, "centre_eV": -2.6, "lower_mark_eV": -4.3, "upper_mark_eV": -1.5}, "N 2p": {"electrons_per_atom": 4.4, "centre_eV": -1.82, "lower_mark_eV": -3.3, "upper_mark_eV": -0.4}}, "shares_within_0.3_eV_of_the_valence_band_top_percent": {"N 2p": 86, "Ba 5d": 8, "V 3d": 2, "the rest": 4}, "shares_within_0.3_eV_of_the_conduction_band_bottom_percent": {"V 3d": 63, "Ba 5d": 19, "N 2p": 13, "the rest": 5}, "shares_of_the_highest_filled_state_percent": {"N 2p": 91, "V 3d": 4, "Ba 5d": 3, "the rest": 3}, "shares_of_the_lowest_empty_state_percent": {"V 3d": 67, "Ba 5d": 19, "N 2p": 8, "the rest": 6}}, "structure": {"cell": {"a": 5.885, "b": 11.576, "c": 12.998}, "sites": [["Ba", "8f", 0, 0.0558, 0.1456], ["Ba", "8f", 0, 0.1411, 0.5775], ["V", "8f", 0, 0.245, 0.3321], ["N", "8e", 0.25, 0.277, 0.25], ["N", "8f", 0, 0.0961, 0.3658], ["N", "8f", 0, 0.1665, 0.9426]], "relaxed_in": "r²SCAN", "starting_structure": "a calculated one from the Materials Project"}, "ground_state": {"method": "r²SCAN", "program": "our DFT code", "energy_above_hull_meV_per_atom": 0, "magnetic_order": "none"}, "notes_on_the_results": {"notes": ["The highest energy at which Ba 5p holds most of the states is −10.73 eV, and the next band begins 7.20 eV above that."]}, "run_times": {"this_property": ["Our DFT code, r²SCAN single point with density of states, 2 runs (24 atoms, 75 k-points, 605-point k-mesh for the density of states): 43 to 51 s each on 16 vCPUs (AMD EPYC).", "Of these, the runs added for the analysis of the shells (methods run: r²SCAN) used 14 vCPU-minutes.", "Of these, the runs added for the analysis of the band edges (methods run: r²SCAN) used 11 vCPU-minutes.", "A calculation may also rest on runs that weren't added for it."]}}